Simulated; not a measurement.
{"formula": "C4H4Li2O6", "space_group": "P2_1/c", "property": "spin–orbit splittings at the band edges", "method": {"name": "r²SCAN with spin–orbit coupling", "program": "dft", "known_error": "In our tests on 11 semiconductors with no atom heavier than tellurium, r²SCAN's split-off energies were typically 5% under the measured ones (in Carrier and Wei, arXiv:cond-mat/0403409), while its gaps are usually too narrow, and its spin splittings have had only one test against measurement (Sakano et al., arXiv:1205.3005)."}, "notes": ["The bands, and so the gap, were made self-consistent with spin–orbit coupling, with no atom moved.", "The crystal has an inversion, which with time reversal keeps every level twofold, so no band's spins are split.", "Coordinates of k are in the reciprocal axes of the conventional cell.", "The remaining notes are on the crystal's structure and ground state.", "The gap in r²SCAN+rVV10 is typically 20 to 30% too narrow, by our tests."], "values": {"r²SCAN_gap_without_the_coupling_eV": 4.91, "r²SCAN_gap_with_the_coupling_eV": 4.91, "valence_top_at": "zone-boundary point k = (0.5, 0, 0)", "conduction_bottom_at": "zone-boundary point k = (0.5, 0, 0)", "valence_spin_splitting_meV": 0, "valence_spin_splitting_coefficient_α_eV_Å": 0, "conduction_spin_splitting_meV": 0, "conduction_spin_splitting_coefficient_α_eV_Å": 0}, "structure": {"cell": {"a": 12.058, "b": 4.973, "c": 9.207, "beta": 90.51}, "sites": [["Li", "4e", 0.0541, 0.0633, 0.3029], ["Li", "4e", 0.427, 0.692, 0.2565], ["H", "4e", 0.15, 0.2178, 0.5498], ["H", "4e", 0.1633, 0.7456, 0.651], ["H", "4e", 0.3, 0.2253, 0.8842], ["H", "4e", 0.338, 0.6971, 1.0014], ["C", "4e", 0.1067, 0.5711, 0.4241], ["C", "4e", 0.1794, 0.0766, 0.0344], ["C", "4e", 0.2987, 0.0854, 0.9759], ["C", "4e", 0.3729, 0.1983, 0.0969], ["O", "4e", 0.079, 0.0517, 0.8088], ["O", "4e", 0.0812, 0.6922, 0.9544], ["O", "4e", 0.1761, 0.5557, 0.671], ["O", "4e", 0.3325, 0.6673, 0.4233], ["O", "4e", 0.3659, 0.0524, 0.6194], ["O", "4e", 0.4332, 0.0416, 0.1697]], "relaxed_in": "r²SCAN+rVV10", "starting_structure": "a measured one from the Crystallography Open Database"}, "ground_state": {"method": "r²SCAN+rVV10", "program": "dft", "energy_above_hull_meV_per_atom": 128, "magnetic_order": "none"}, "notes_on_the_results": {"notes": ["Without the coupling, neither edge is a threefold level that lies clear of the other bands, so no split-off energy is given."]}, "run_times": {"this_property": ["r²SCAN single point, 2 runs (64 atoms): 13 s (24 k-points) and 20 s (72 k-points) on 16 vCPUs (Intel Xeon).", "r²SCAN single point with band energies, 3 runs (64 atoms, 24 k-points): from 15 s (bands at 71 k-points) to 21 s (bands at 30 k-points) on 16 vCPUs, summing to 51 s.", "r²SCAN+SOC single point with band energies (64 atoms, 24 k-points, with a search for the band edges over many further k-points): 40 s on 16 vCPUs (Intel Xeon).", "Together these used 33 vCPU-minutes."]}}